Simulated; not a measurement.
{"property": "migration barrier of a dopant or an impurity", "host": "CdTe", "host_structure": "zinc-blende", "guest": "H", "defect": "interstitial H", "charge": 1, "unpaired_electrons": 0, "choice_of_charge": "A rough first look in r²SCAN tried the charges +1 and −1. This one was taken as the lowest of those over part of the gap. It needn't be the stable one at a given Fermi level.", "definition": "The highest point of the lowest path that was found on which the guest can travel without end in at least one direction, counted from the defect's lowest form (a form is a relaxed local minimum), at a fixed charge and spin. As for diffusion in equilibrium, the path needn't pass through that form, though a guest that starts there has to get out of it first. The guest may take a host atom's site while that atom stays beside it (within 3.3 Å for the lowest form, unless the path has a lower one, and about 4.7 Å on the way, or 0.3 Å more in the larger cell). It leaves out the energy to form the defect, and any trapping at others.", "method": "Plane-wave PAW DFT in our DFT code, on the host's r²SCAN lattice, with the supercell fixed and all atoms free. Forms were relaxed from many starts and joined by climbing-image elastic bands, in r²SCAN at 420 eV, in 64 sites with 2×2×2 k-points. The search then went on from its low forms and hops in 128 sites with one mean-value k-point. In all it took 83 relaxations and 36 bands in r²SCAN. r²SCAN's barrier is from single points on the deciding structures, at 520 eV with 2×2×2 k-points. HSE06's adds to each of those the change from r²SCAN to HSE06 in the 64-site cell, where both relaxed the forms and the bands. HSE06 had no search of its own. The barrier has no spin polarisation. Single points at 420 eV, with the searches' k-points, then tested the lowest form and the highest saddle against r²SCAN's triplet and, if that lay under 2.5 eV above, against a start with opposite spins. Warnings about magnetism can come from those. A charged cell has a uniform background, and no correction, which would nearly cancel in a barrier. There is no zero-point, thermal, spin–orbit or added dispersion term.", "known_errors": "Against measured barriers of interstitials, r²SCAN missed 13 in covalent semiconductors, mostly silicon, by 0.11 eV on average (at worst 0.75 too low); 5 of H, Li and He in TiO₂, SnO₂ and In₂O₃ by 0.42 eV on average (at worst 1.15 too low); and 10 loosely measured ones, most in nitrides, by 0.43 eV on average (at worst 1.15 too low). HSE06 did about as well. None was of a halogen or in HfO₂, ZrO₂ or Al₂O₃, and a measured barrier can include trapping or be along a harder direction. The search can miss a lower form or path. A second one, with other random starts and twice the effort, moved 3 of 97 barriers by over 0.1 eV. VASP, on the same structures, came within 0.02 eV of 18 r²SCAN barriers of closed-shell defects in hosts with a gap, on average, and 0.11 at worst.", "migration_barrier_eV": {"r2SCAN": 0.55, "HSE06": 0.63}, "r2SCAN_barrier_is_for_travel": "in all three dimensions", "directions": {"about": "These are r²SCAN's as relaxed, and those by extent count from form A. Directions and planes are in the conventional cell, and stand for their equivalents, which together may span more dimensions than one path does. All but the lowest had a lighter search, and so are upper bounds.", "r2SCAN_barriers_by_extent_of_travel_eV": {"in all three dimensions": 0.56}}, "path": {"about": "Structures and energies here are r²SCAN's as relaxed, before the final single points, and energies count from form A. A letter stands for all of a form's copies by symmetry, and a hop may be taken either way. Up to five of the lowest forms are listed, with those on the path. Other atoms than those named may lie well off their sites.", "forms": {"A": {"r2SCAN_energy_eV": 0.0, "is": "H between the sites. Nearest to the guest are 1 Te at 1.67 Å."}, "B": {"r2SCAN_energy_eV": 0.16, "is": "H between the sites. Nearest to the guest are 1 Te at 1.66 Å."}}, "hops": [{"hop": 1, "between": ["A", "B"], "largest_moves": "H by 1.9 Å", "r2SCAN_energies_along_it_eV": [0.0, 0.02, 0.09, 0.17, 0.21, 0.2]}, {"hop": 2, "between": ["A", "A"], "largest_moves": "H by 2.6 Å and Cd by 1.2 Å", "r2SCAN_energies_along_it_eV": [0.0, 0.04, 0.22, 0.56, 0.23, 0.07, 0.03], "is_the_highest": true}], "a_sequence_of_hops_that_repeats": [1, 1, 2], "at_the_highest_saddle": "Nearest to the guest are 2 Te at 2.04 Å and 1 Cd at 2.31 Å."}, "r2SCAN_as_relaxed_by_sites_in_the_supercell_eV": {"64": 0.55, "128": 0.56, "64, for the larger cell's form and saddle": 0.55}, "structures": {"about": "The cells are the host's r²SCAN ones. The atoms are those within 4.5 Å of the guest, in Å from it, as r²SCAN relaxed them. The saddle needn't lie beside the lowest form.", "space_group": "F-43m (216)", "conventional_cell_ang": [[6.557, 0.0, 0.0], [0.0, 6.557, 0.0], [0.0, 0.0, 6.557]], "supercell_ang": [[0.0, 13.115, 13.115], [13.115, 0.0, 13.115], [13.115, 13.115, 0.0]], "lowest_form": ["H 0.00 0.00 0.00", "Te -0.98 -0.95 -0.96", "Cd 1.33 1.35 1.35", "Cd 1.02 -2.47 -2.48", "Cd -2.50 -2.47 1.04", "Cd -2.49 1.05 -2.48", "Te 2.58 -0.76 2.61", "Te 2.58 2.61 -0.77", "Te -0.79 2.61 2.61"], "highest_saddle": ["H 0.00 0.00 0.00", "Te 1.44 -1.45 -0.05", "Te -1.45 1.44 -0.03", "Cd 0.02 -0.02 -2.31", "Cd 3.27 0.06 1.62", "Cd -0.06 -3.27 1.62", "Cd 0.06 3.27 1.62", "Cd -3.27 -0.06 1.62", "Te -1.66 -1.66 3.30", "Te 1.65 1.66 3.30", "Te 1.75 1.76 -3.45", "Te -1.76 -1.75 -3.45"]}, "warnings_in_any_run_including_those_set_aside": {"cutoff_below_recommended": "The cutoff of 420 eV is below the recommended 500 eV.", "neb_end_point": "The last end point is roughly 0.008 eV above its minimum, with a residual force of 0.0495 eV/Å, so the barrier from this end point is underestimated.", "lost_moment": "An atom or the cell lost its initial magnetic moment."}, "run_times": ["a first look at one charge, with several r²SCAN relaxations side by side, in our DFT code (65 atoms): 1,448 s on 16 vCPUs (AMD EPYC).", "a stretch of the search, which is many r²SCAN relaxations and elastic bands, in our DFT code, 6 runs (65 to 129 atoms): 3,305 to 6,524 s each on 16 vCPUs (AMD EPYC).", "r²SCAN single point, in our DFT code, 2 runs (65 atoms): 125 to 126 s each on 16 vCPUs (AMD EPYC).", "r²SCAN single point, at the higher cutoff and on the finer mesh, in our DFT code, 3 runs (129 atoms): 353 to 402 s each on 16 vCPUs (AMD EPYC).", "relaxations in r²SCAN and then in HSE06, in our DFT code, 2 runs (65 atoms): 856 to 961 s each on 16 vCPUs (AMD EPYC).", "elastic bands in r²SCAN and then in HSE06, with their ends' relaxations, in our DFT code (65 atoms): 1,580 s on 32 vCPUs (AMD EPYC).", "HSE06 single point, in our DFT code (65 atoms): 684 s on 16 vCPUs (AMD EPYC).", "r²SCAN single points that test a closed shell against spin-polarised states, in our DFT code (129 atoms): 800 s on 16 vCPUs (AMD EPYC).", "r²SCAN and HSE06 single points that test a closed shell against spin-polarised states, in our DFT code, 2 runs (65 atoms): 3,606 to 3,821 s each on 16 vCPUs (AMD EPYC)."]}